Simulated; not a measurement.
{"formula": "In2Cr3F8", "space_group": "P-1", "property": "surface energy and band edges", "of": {"face": "(0 1 -1)", "termination": "F, with F at 0.70 Å and Cr at 0.98 Å beneath it as cut"}, "method": {"name": "r²SCAN+U+rVV10 (U = 1 eV on Cr) on a slab", "program": "dft"}, "notes": ["The cut breaks 3.3 In–F (2.30 Å) bonds per nm², for the two new faces together.", "In the slab, the orbitals that have a U started from the crystal's own filling. The free atoms were slightly shaken. The outer ions' other fillings weren't searched, and one may lie lower.", "The slab is bare and stoichiometric. A learned potential (PET-OMat) chose its cut and starting positions, from which r²SCAN+U+rVV10 relaxed it.", "The remaining notes are on the crystal's structure and ground state.", "In our tests on five chlorides and bromides, the gap in r²SCAN with a U was up to 1.5 eV too narrow. We have tested no fluoride, whose gap may be several eV too narrow.", "r²SCAN+U+rVV10 can choose the wrong magnetic order, or give one to a crystal that really has none."], "caution": "Some of these results are doubtful; see the notes after them.", "structure": {"cell": {"a": 5.44, "b": 5.856, "c": 7.681, "alpha": 66.29, "beta": 84.86, "gamma": 77.6}, "sites": [["In", "2i", 0.0996, 0.678, 0.5995], ["Cr", "1a", 0, 0, 0], ["Cr", "2i", 0.4672, 0.2513, 0.0614], ["F", "2i", 0.203, 0.8902, 0.8048], ["F", "2i", 0.1727, 0.3642, 0.9003], ["F", "2i", 0.3339, 0.8628, 0.1306], ["F", "2i", 0.2896, 0.3027, 0.2722]], "relaxed_in": "r²SCAN+U+rVV10 (U = 1 eV on Cr)", "starting_structure": "a calculated one from the Alexandria database", "slab": {"atoms": 104, "thickness_A": 14.4, "surface_cell": {"a": 10.88, "b": 11.74, "gamma": 72.7}}}, "values": {"surface_energy_J_per_m2": null, "ionisation_energy_eV": null, "electron_affinity_eV": null}, "ground_state": {"method": "r²SCAN+U+rVV10", "program": "dft", "energy_above_hull_meV_per_atom": 148, "magnetic_order": "antiferromagnetic"}, "notes_on_the_results": {"notes": ["The slab, or the cell that it's set against, may not have kept the crystal's state of spins and orbitals. More than 3.5 Å below the face, neighbouring atoms move 0.8 Å against each other as the slab relaxes, so it may no longer be a piece of this crystal. So its figures are unreliable, and none is given as a value.", "The remaining notes are on the crystal's structure and ground state.", "The crystal's relaxation moved far from the starting structure.", "The lowest calculated mixture of competing phases rests on the fitted energy of Cr, with which that metal's compounds are usually off by 0.1 eV for each of its atoms, and seldom by over 0.3. Alloys and other metal-rich compounds of Cr are left out in r²SCAN+U+rVV10, and one of them might lower the mixture."], "on_the_method": {"known_error": "None applies, since it gives no value."}}, "run_times": {"this_property": ["The learned potential PET-OMat, first guess at the structure, which DFT may not use (26 atoms): 16 s on 4 vCPUs (AMD EPYC).", "The learned potential PET-OMat, screening and relaxations of candidate slabs, 5 runs: from 9 s (at most 96 atoms) to 10 min (at most 200 atoms, 5 faces) on 16 vCPUs (AMD EPYC), summing to 23 min.", "r²SCAN+U+rVV10 relaxation in a fixed cell, 10 runs (spin-polarised): from 50 s (26 atoms, 28 k-points, 6 steps) to 18 min (104 atoms, 4 k-points, cell with vacuum, 21 steps) on 16 vCPUs (AMD EPYC), summing to 61 min.", "r²SCAN+U+rVV10 single point, 13 runs (spin-polarised): from 17 s (26 atoms, 32 k-points) to 4.7 min (156 atoms, 4 k-points, cell with vacuum) on 16 vCPUs (AMD EPYC), summing to 23 min.", "r²SCAN+U+rVV10 single point with band energies, 4 runs (spin-polarised): from 12 s (26 atoms, 24 k-points, bands at 1 k-point) to 15 min (156 atoms, 4 k-points, bands at 14 k-points, cell with vacuum) on 16 vCPUs (AMD EPYC), summing to 28 min.", "HSE06 single point with band energies (26 atoms, 24 k-points, bands at 2 k-points, spin-polarised): 61 s on 32 vCPUs (AMD EPYC).", "HSE06 single point, unfinished (52 atoms, 6 k-points, spin-polarised, cell with vacuum): 20 h on 16 vCPUs (AMD EPYC).", "HSE06 single point (78 atoms, 4 k-points, spin-polarised, cell with vacuum): 87 min on 32 vCPUs (AMD EPYC).", "HSE06 single point, out of memory (104 atoms, 4 k-points, spin-polarised, cell with vacuum): 17 s on 16 vCPUs (AMD EPYC).", "Together these used 403 vCPU-hours.", "These runs were for 4 cuts of its faces together."]}}